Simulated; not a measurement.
{"formula": "Cu2ZnGeS4", "space_group": "I-4", "property": "point defect", "of": {"defect": "Zn vacancy"}, "method": {"name": "r²SCAN supercell at one k-point, searched from several starting structures in PBEsol, corrected for its size, and set against HSE06's band edges", "program": "VASP 6.6.1, with our DFT code for the band edges and the permittivity, and pydefect 0.10.1 for the correction", "known_error": "This sort of defect wasn't checked systematically, but donors' levels deeper than 0.1 eV were 0.4 eV from measured ones on average, and anion vacancies' 0.6 eV; formation energies were 0.5 eV off for Schottky and Frenkel pairs, nearly all in halides, and a like calculation of neutral oxygen vacancies was 0.8 eV off."}, "notes": ["Charges from +2 to −2 were calculated, in a supercell of 48 atoms whose images lie 9.9 Å apart. There, at one mean-value k-point, away from Γ, VASP relaxed 19 defect structures with PBEsol, and then, with r²SCAN, the best at each charge that the defect held. A relaxation stops, often at its first step in the second functional, once it is predicted to gain under 4 meV more in the first or 8 meV in the second, and that gain is counted. One that runs out of steps may have up to 50 meV left. The size correction (after Kumagai and Oba) uses a static permittivity of 10.3 to 10.7 by axis.", "At a charge of 0 or above, the vacancy's holes can bond the anions around it in many ways. So further starting structures brought those anions together, or moved one towards the empty site. The most promising new structures, if any, were also relaxed in r²SCAN, and count where it finds them clearly lower. A still lower one isn't ruled out.", "The remaining notes are on the crystal's structure and ground state.", "r²SCAN puts Cu's and Ag's filled d levels too high, so such a compound's gap is typically 0.6 to 1.1 eV too narrow, and can close."], "caution": "Some of these results are doubtful; see the notes after them.", "structure": {"cell": {"a": 5.308, "c": 10.526}, "sites": [["Cu", "2a", 0, 0, 0], ["Cu", "2c", 0, 0.5, 0.25], ["Zn", "2b", 0, 0, 0.5], ["Ge", "2d", 0, 0.5, 0.75], ["S", "8g", 0.2423, 0.2501, 0.8729]], "relaxed_in": "r²SCAN", "starting_structure": "a calculated one from the Materials Cloud three-dimensional crystals database, as copied in the data set Massive Atomic Diversity"}, "values": {"host_band_gap_eV": 1.9, "stable_charges": [0, -1, -2], "further_charges_may_be_stable": true, "transition_levels": [{"charges": "0/-1", "above_valence_band_eV": null, "below_conduction_band_eV": null}, {"charges": "-1/-2", "above_valence_band_eV": 0.39, "below_conduction_band_eV": 1.51}], "formation_energy_with_fermi_level_at_valence_band_top_eV": {"0": null, "-1": 2.15, "-2": 2.54}, "formation_energy_with_fermi_level_in_mid_gap_eV": 0.64, "growth_for_these_energies": {"favours_the_defect": "most", "chemical_potentials_from_elements_at_0_K_eV": {"Zn": -1.59}, "in_equilibrium_with": ["solid GeS₂ from the Materials Project", "solid ZnS from the Materials Project", "solid Cu₃GeS₄ from Alexandria"]}, "opposite_growth": {"chemical_potentials_from_elements_at_0_K_eV": {"Zn": -1.13}, "in_equilibrium_with": ["elemental Ge", "solid ZnS from the Materials Project", "solid Cu₃GeS₄ from Alexandria"], "adds_to_formation_energy_eV": 0.46}, "unpaired_electrons": {"-1": 1, "-2": 0}}, "ground_state": {"method": "r²SCAN", "program": "our DFT code", "energy_above_hull_meV_per_atom": 0, "magnetic_order": "none"}, "notes_on_the_results": {"notes": ["Aligned by the mean electrostatic potential, HSE06's valence-band top lies 0.68 eV below r²SCAN's, and its conduction-band bottom 0.18 eV above r²SCAN's, whose gap is 1.04 eV with the supercell's settings. Unless it is said below, a deep level stays put while those edges move, so its depth changes by that edge's shift.", "The level (0/−1) isn't given: a further hole may well be held like the one before it, but this method can't show how deeply. It isn't known whether the defect can turn positive. At a charge of −1 the hole has a wide orbital made of the band's own states, so that hole's energy is counted from the valence-band top, and moves with it from r²SCAN to HSE06.", "At a charge of −2, its 4 nearest S (at first 2.33 Å away) move about 0.1 Å inwards. At a charge of −1, with one unpaired electron, its 4 nearest S (at first 2.33 Å away) move about 0.1 Å inwards.", "The following capture's numbers are only for information, and aren't settled, since a carrier has a wide orbital, which so small a cell confines. At a charge of −1 the defect can capture an electron from the conduction-band bottom, which frees 1.51 eV. The atoms then move, by 0.6 amu^½ Å in mass-weighted distance, and give 0.07 eV to phonons, so the emission peaks at 1.44 eV. Of that relaxation, 0.05 eV is the correction for the cell's size, mostly for the ions' polarisation beyond it. The motion and its forces are only those within the cell. They relax too little within the cell for the phonons' energy to be told from noise, but by a classical estimate the band is 0.14 eV wide at half its height at 300 K. As it came, that energy is 31 meV, for a Huang–Rhys factor of 2.2, which is only for information. The two states' parabolas cross 7.5 eV up, which is the classical barrier to capture without light. Any error in HSE06's gap passes into these energies.", "These further numbers aren't settled. By r²SCAN's own states, at +2, 0, −1 and −2, (0/−1) lies 0.01 eV inside the valence band. A carrier in a wide orbital is counted from its band edge there, and moves with it from r²SCAN to HSE06. The energy of so spread a hole depends on the cell. At its one k-point, the perfect crystal's highest filled level lies 0.18 eV below the valence-band top.", "With the Fermi level at the conduction-band bottom, Cu on Zn's site and a distant vacancy of Cu together cost 0.7 eV less, so there this vacancy may turn into such a pair.", "These numbers aren't settled, and are only for information. With the Fermi level at the valence-band top, the formation energy came out at 2.07 eV or less at a charge of 0. A bound isn't a run's energy, but that of the next charge with a weakly bound carrier added.", "With the Fermi level at the valence-band top, the formation energy is 4.26 eV at a charge of +2. By these runs that charge is never stable, and in a larger cell the defect may not keep it.", "With the Fermi level less than 0.63 eV below the conduction-band bottom its energy is below zero, so it would form until it had pushed the Fermi level back."]}, "run_times": {"this_property": ["Our DFT code, r²SCAN single point (8 atoms, 75 k-points): 6 s on 4 vCPUs (AMD EPYC).", "Our DFT code, HSE06 single point with band energies (8 atoms, 5×5×5 k-mesh, bands at 1 k-point): 59 s on 16 vCPUs (AMD EPYC).", "Our DFT code, r²SCAN single point with band energies (8 atoms, 128 k-points, bands at 4 k-points): 8 s on 4 vCPUs (AMD EPYC).", "Our DFT code, r²SCAN DFPT Γ-point phonons, permittivity and Born charges with their ground state (8 atoms, 144 k-points, 9×9×9 k-mesh for the density and further k-points of its own for the field's response): 57 s on 16 vCPUs (AMD EPYC).", "pydefect, finite-size charge corrections, 18 runs: 2 to 3 s each on 4 vCPUs, summing to 52 s.", "Its runs, timed or not, include those on the perfect crystal, and any on an element, but not those behind its hull of competing phases."]}}